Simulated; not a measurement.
{"formula": "AgAlSe2", "space_group": "R-3m", "property": "electric field gradients and quadrupole couplings", "method": {"name": "r²SCAN", "program": "dft", "known_error": "In our tests on 74 crystals, 83 quadrupole couplings of various elements lay typically 10% from the measured ones, and within 25% four times in five, though small ones can be far off."}, "notes": ["The gradients are for atoms at rest. Vzz is the tensor's principal value of largest size. A coupling is the size of eQVzz/h, for the isotope's tabulated quadrupole moment Q (Stone, IAEA, INDC(NDS)-0833, 2021).", "The remaining notes are on the crystal's structure and ground state.", "r²SCAN puts Cu's and Ag's filled d levels too high, so such a compound's gap is typically 0.6 to 1.1 eV too narrow, and can close."], "structure": {"cell": {"a": 3.737, "c": 22.996}, "sites": [["Ag", "3a", 0, 0, 0], ["Al", "3b", 0, 0, 0.5], ["Se", "6c", 0, 0, 0.1075]], "relaxed_in": "r²SCAN", "starting_structure": "a calculated one from the Alexandria database"}, "values": {"sites": {"Ag": {"Vzz_1e21_V_per_m2": -19.5, "asymmetry": 0.0}, "Al": {"Vzz_1e21_V_per_m2": 0.093, "asymmetry": 0.0, "Vzz_axis": "along c", "isotope": "27Al", "quadrupole_coupling_size_MHz": 0.328, "highest_NQR_line_MHz": 0.098}, "Se": {"Vzz_1e21_V_per_m2": 8.5, "asymmetry": 0.0}}}, "ground_state": {"method": "r²SCAN", "program": "dft", "energy_above_hull_meV_per_atom": 104, "magnetic_order": "none"}, "notes_on_the_results": {"notes": ["By Löwdin's projections, Al's p orbital along the axis of Vzz holds 0.60 electrons, and the two across it 0.58 each on average. These counts move charge from anions to cations, so they compare only between sites with like neighbours, and to about 0.03 electron. In our tests an imbalance of under 0.2 electron followed the gradient poorly.", "The remaining notes are on the crystal's structure and ground state.", "The crystal lies 104 meV per atom above another structure of this formula, a measured one (COD 1509160) in space group I-42d."]}, "run_times": {"this_property": ["r²SCAN single point with electric field gradients (4 atoms, 400 k-points): 5 s on 4 vCPUs (AMD EPYC).", "r²SCAN single point (4 atoms, 400 k-points): 6 s on 4 vCPUs (AMD EPYC).", "Together these used 44 vCPU-seconds."]}}